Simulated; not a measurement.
{"formula": "AgPb(CO3)2", "space_group": "C2/c", "property": "effective masses", "method": {"name": "r²SCAN without spin–orbit coupling or phonons, as the bare bands' conductivity masses, averaged over each edge's carriers at 300 K", "program": "The DFT code and BoltzTraP2 26.3.1", "known_error": "We have no test on magnets, whose masses depend strongly on the functional."}, "notes": ["A carrier's mass is the harmonic mean over directions.", "The distance to the next band is the least at one k-point, among the states within 0.1 eV of the edge.", "The moments are held in their order, which a real crystal may have lost at 300 K. Another order, even of nearly the same energy, can halve or double a heavy mass.", "Values are capped at 50 mₑ. A heavier mass is only rough, and the interpolation's noise can make it far too light.", "The remaining notes are on the crystal's structure and ground state.", "r²SCAN can choose the wrong magnetic order, or give one to a crystal that really has none."], "caution": "Some of these results are doubtful; see the notes after them.", "values": {"electron_mass_mₑ": 2.0, "electron_masses_by_direction_mₑ": {"along b": 0.75, "at 2° from a": 7.6, "at 2° from the normal to the ab plane": "over 50"}, "electron_density_of_states_mass_mₑ": 6.1, "effective_density_of_conduction_states_at_300_K_per_cm3": 3.8e+20, "distance_to_the_next_conduction_band_of_its_spin_eV": 0.0, "hole_mass_mₑ": 2.1, "hole_masses_by_direction_mₑ": {"along a": 0.85, "along b": 5.1, "normal to the ab plane": 20}, "hole_density_of_states_mass_mₑ": 7.1, "effective_density_of_valence_states_at_300_K_per_cm3": 4.8e+20, "distance_to_the_next_valence_band_of_its_spin_eV": 0.0}, "structure": {"cell": {"a": 8.628, "b": 9.492, "c": 6.374, "beta": 100.21}, "sites": [["Ag", "4e", 0, 0.0986, 0.25], ["Pb", "4e", 0, 0.6448, 0.25], ["C", "8f", 0.2292, 0.3663, 0.2324], ["O", "8f", 0.1261, 0.4425, 0.1165], ["O", "8f", 0.1392, 0.0839, 0.6705], ["O", "8f", 0.2077, 0.2324, 0.2512]], "relaxed_in": "r²SCAN", "starting_structure": "a calculated one from the Alexandria database"}, "ground_state": {"method": "r²SCAN", "program": "dft", "energy_above_hull_meV_per_atom": 26, "magnetic_order": "antiferromagnetic"}, "notes_on_the_results": {"notes": ["Electrons: 0.75 mₑ along b, 7.58 at 2° from a and 70 at 2° from the normal to the ab plane, with a harmonic mean of 2.04. Their density-of-states mass, with all bands and valleys, is 6.15 mₑ. At the edge's own wavevector, the next band of its spin lies 0.01 eV higher. Among the states within 0.1 eV of the edge, that vertical distance falls to zero.", "Two bands of one spin meet at the valence top, to within 5 meV.", "The gap of these bands, 0.53 eV, is well under HSE06's, 1.35, so their edges may be other states than the real ones, or have other shapes.", "The magnetic cell is twice as large as the crystal's primitive cell. That folds the bands, so the next band can be the same one, brought from another wavevector.", "The remaining notes are on the crystal's structure and ground state.", "The ground state's band edges weren't searched for again with spin–orbit coupling, so its gap with that may be too wide.", "Without a U, the gap in r²SCAN of a compound with moments on an open d shell can be several times too narrow."]}, "run_times": {"this_property": ["r²SCAN single point with band energies, 7 runs (40 atoms, 84 k-points, spin-polarised): from 43 s (bands at 2 k-points) to 4.1 min (bands at 264 k-points) on 16 vCPUs, summing to 19 min.", "BoltzTraP2, band interpolation and Boltzmann transport (40 atoms, 14 bands, 753 irreducible k-points): 24 s on 4 vCPUs (AMD EPYC).", "Together these used 5.1 vCPU-hours."]}}